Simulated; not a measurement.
{"formula": "ZnSiAs2", "space_group": "I-42d", "property": "the electronic and static permittivities, Born charges and optical vibrations at Γ", "method": {"name": "the dielectric response, starting from the crystal as relaxed in r²SCAN+rVV10", "program": "our DFT code", "run_in": "r²SCAN+rVV10", "as_run": ["Our DFT code calculated the response to a field by perturbation theory in r²SCAN, and the vibrations at Γ from displacements in r²SCAN+rVV10, for the relaxed crystal."], "by_quantity": ["birefringence: r²SCAN, of the electrons alone, at long wavelengths; in size", "electronic permittivity: r²SCAN", "refractive index: r²SCAN, of the electrons alone, at long wavelengths"], "in_general": "Perturbation theory gives the electronic permittivity and, except in most magnets, the Born charges. Where it can't take the ground state's functional, another stands in. Harmonic vibrations give the ions' part. Against measurements, r²SCAN's electronic permittivity was typically 5% off (HSE06's 2%), at worst 31% high or 66% low, and the top frequency 3%. Across 120 crystals, r²SCAN's static permittivity was typically 4% off below 20, and 21% above. Our DFT code gives the electrons' response and force constants. A repeat uses VASP. Our own scripts take slopes where runs give only forces or Berry phases, impose symmetry and sum rules, find the modes, and apply Gonze and Lee's formulas.", "caveats": ["In our tests r²SCAN's ε∞ was 7% above measurement in GaAs, but 29% in Cu₂O, whose band edge has d states."]}, "notes": ["Our DFT code calculated the response to a field by perturbation theory in r²SCAN, and the vibrations at Γ from displacements in r²SCAN+rVV10, for the relaxed crystal."], "caution": "Some of these results are doubtful; see the notes after them.", "structure": {"cell": {"a": 5.586, "c": 10.893}, "sites": [["Zn", "4a", 0, 0, 0], ["Si", "4b", 0, 0, 0.5], ["As", "8d", 0.2623, 0.25, 0.125]], "relaxed_in": "r²SCAN+rVV10", "starting_structure": "a calculated one from the Materials Project"}, "values": {"electronic_permittivity": "10.95 (in r²SCAN)", "static_permittivity": 12.5, "refractive_index": "3.309 (in r²SCAN)", "birefringence": "0.033 (in r²SCAN)", "lowest_optical_vibration_at_Γ_in_cm⁻¹": 79, "highest_vibration_at_Γ_without_the_longitudinal_shift_in_cm⁻¹": 400, "highest_vibration_at_Γ_with_the_longitudinal_shift_in_cm⁻¹": 412}, "notes_on_the_results": {"notes": ["Electronic permittivity ε∞, with the ions held: 10.88 in the plane of a and b and 11.10 along c, with a mean of 10.95. Well below the gap and above the vibrations, the mean gives a refractive index of 3.309, and the birefringence is 0.033, with the higher index for a field along c. In r²SCAN, whose gaps are usually too narrow, the least direct gap is only 1.36 eV, so the index and the figures that follow from it may be too large. In our tests r²SCAN's ε∞ was 7% above measurement in GaAs, but 29% in Cu₂O, whose band edge has d states.", "Born charges in e, as means over directions: Zn +1.76, Si +1.87, As −1.81.", "Static permittivity, with the ions free and the cell held: 12.5 in the plane of a and b and 12.6 along c, with a mean of 12.5. Of the 1.56 that the ions add to the mean, 0.46 comes from the vibration at 399 cm⁻¹ (kinetic energy 80% Si and 20% As), 0.29 from that at 209 cm⁻¹ (61% Zn and 33% As) and 0.26 from that at 382 cm⁻¹ (72% Si and 28% As). The lowest vibration that adds 0.1 or more is at 134 cm⁻¹ (66% As, 18% Zn and 16% Si), and adds 0.10. The polar vibrations' mean frequency, weighted by what each adds and taken over inverse squares, is 252 cm⁻¹. That leaves out those under 134 cm⁻¹, which together add only 0.02.", "Optical vibrations at Γ, without the longitudinal shift, in cm⁻¹: 79* (×2), 112, 114*, 134* (×2), 202, 204, 209* (×2), 228, 236* (×2), 243, 246*, 380* (×2), 382*, 399* (×2), 400. Those marked * are infrared-active. The lowest one's kinetic energy is 50% Zn and 47% As, and the highest one's 92% Si. With the field that a long polar wave brings, the highest frequency in any direction is 412 cm⁻¹, and that vibration's kinetic energy is 78% Si and 21% As."], "on_the_method": {"caveats": ["In r²SCAN, whose gaps are usually too narrow, the least direct gap is only 1.36 eV, so the index and the figures that follow from it may be too large."]}}, "run_times": {"this_calculation": ["Our DFT code, r²SCAN+rVV10 finite-difference Γ-point phonons with their ground state (8 atoms, 147 k-points): 3.3 min on 16 vCPUs (Intel Xeon).", "Our DFT code, r²SCAN DFPT permittivity and Born charges with their ground state (8 atoms, 147 k-points, 1,560-point k-mesh for the field's response in a reduced basis): 11 min on 16 vCPUs (Intel Xeon).", "Together these used 3.8 vCPU-hours."]}}